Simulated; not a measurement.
{"formula": "CuCrO2", "space_group": "R-3m", "property": "the electronic and static permittivities, Born charges and optical vibrations at Γ", "method": {"name": "the dielectric response, starting from the crystal as relaxed in r²SCAN0", "program": "our DFT code", "run_in": "PBEsol+U", "as_run": ["Perturbation theory here doesn't take r²SCAN0 with spin, so the crystal was relaxed again in PBEsol+U, with a U of 2.8 eV on Cr. Its cell is then 0.1% larger, and its gap on the k-mesh is 1.75 eV."], "in_general": "Perturbation theory gives the electronic permittivity and Born charges, without dispersion corrections. Where it can't take the ground state's functional, the crystal is relaxed in another. Harmonic vibrations give the ions' part. Against measurements, r²SCAN's electronic permittivity was typically 5% off (HSE06's 2%), at worst 31% high or 66% low, and the top frequency 3%. Across 120 crystals, r²SCAN's static permittivity was typically 4% off below 20, and 21% above. Our DFT code gives the electrons' response and force constants. A repeat uses VASP. Our own scripts take slopes where VASP gives only forces or Berry phases, impose symmetry and sum rules, find the modes, and apply Gonze and Lee's formulas.", "caveats": ["In our tests on other crystals, without a U, PBEsol's electronic permittivity was typically 10% above measurement, and more at narrow gaps."]}, "notes": ["Perturbation theory here doesn't take r²SCAN0 with spin, so the crystal was relaxed again in PBEsol+U, with a U of 2.8 eV on Cr. Its cell is then 0.1% larger, and its gap on the k-mesh is 1.75 eV. In our tests on other crystals, without a U, PBEsol's electronic permittivity was typically 10% above measurement, and more at narrow gaps.", "Our DFT code calculated the response to a field and the vibrations at Γ by perturbation theory in PBEsol+U, for the relaxed crystal, in its magnetic order and averaged over that order's domains."], "values": {"electronic_permittivity": 7.63, "static_permittivity": 10.3, "refractive_index": 2.762, "birefringence": 0.266, "lowest_optical_vibration_at_Γ_in_cm⁻¹": 144, "highest_vibration_at_Γ_without_the_longitudinal_shift_in_cm⁻¹": 690, "highest_vibration_at_Γ_with_the_longitudinal_shift_in_cm⁻¹": 743}, "structure": {"cell": {"a": 2.966, "c": 16.996}, "sites": [["Cu", "3a", 0, 0, 0], ["Cr", "3b", 0, 0, 0.5], ["O", "6c", 0, 0, 0.108]], "relaxed_in": "r²SCAN0", "starting_structure": "a measured one from the Crystallography Open Database"}, "notes_on_the_results": {"notes": ["Electronic permittivity ε∞, with the ions held: 8.11 in the plane of a and b and 6.67 along c, with a mean of 7.63. Well below the gap and above the vibrations, the mean gives a refractive index of 2.762, and the birefringence is 0.266, with the lower index for a field along c.", "Born charges in e, as means over directions: Cu +0.84 (principal values +0.56, +0.56 and +1.39), Cr +3.05 (principal values +1.96, +3.59 and +3.59), O −1.94 (principal values −2.08, −2.08 and −1.67).", "Static permittivity, with the ions free and the cell held: 11.5 in the plane of a and b and 7.78 along c, with a mean of 10.3. Of the 2.65 that the ions add to the mean, 2.28 comes from the vibration at 514 cm⁻¹ (kinetic energy 67% O and 32% Cr) and 0.36 from that at 690 cm⁻¹ (78% O, 11% Cr and 11% Cu). The polar vibrations' mean frequency, weighted by what each adds and taken over inverse squares, is 530 cm⁻¹.", "Optical vibrations at Γ, without the longitudinal shift, in cm⁻¹: 144* (×2), 377*, 453 (×2), 514* (×2), 686, 690*. Those marked * are infrared-active. The lowest one's kinetic energy is 56% Cu, 33% Cr and 11% O, and the highest one's 78% O, 11% Cr and 11% Cu. With the field that a long polar wave brings, the highest frequency in any direction is 743 cm⁻¹."]}, "run_times": {"this_calculation": ["Our DFT code, PBEsol+U single point (16 atoms, 60 k-points, spin-polarised): 42 s on 4 vCPUs (Intel Xeon).", "Our DFT code, PBEsol+U single point (16 atoms, 240 k-points, spin-polarised): 15 s on 16 vCPUs (AMD EPYC).", "Our DFT code, PBEsol+U relaxation (16 atoms, 60 k-points, spin-polarised, 5 steps): 99 s on 16 vCPUs (Intel Xeon).", "Our DFT code, PBEsol+U single point with band energies, 3 runs (16 atoms, 240 k-points, spin-polarised): from 15 s (bands at 27 k-points) to 35 s (bands at 127 k-points) on 16 vCPUs (AMD EPYC), summing to 67 s.", "Our DFT code, PBEsol+U DFPT Γ-point phonons, permittivity and Born charges with their ground state (16 atoms, 90 k-points, 384-point k-mesh for the field's response in a reduced basis, spin-polarised): 8.2 min on 32 vCPUs (Intel Xeon).", "Together these used 5.3 vCPU-hours."]}}